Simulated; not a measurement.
{"formula": "AgCuZrS3", "space_group": "Pnma", "property": "refractive index and optical absorption", "method": {"name": "r²SCAN by independent particles, moved to HSE06's gap, without excitons, local fields, phonons or spin–orbit coupling", "program": "dft", "known_error": "In our tests on 54 crystals with direct gaps over 1.2 eV, it missed the refractive index measured below the gap by 3% on average, while Abbe numbers were about a quarter too high, and absorption near the edge was often only half the measured."}, "notes": ["The onsets share the error of HSE06's gap. In our tests on nine compounds of Cu with an early transition metal, HSE06 was usually too wide, by 0.3 eV on average, and in two such oxides of Ag it was within 0.25.", "Coordinates of k are in the reciprocal axes of the conventional cell.", "The remaining notes are on the crystal's structure and ground state.", "r²SCAN puts Cu's and Ag's filled d levels too high, so such a compound's gap is typically 0.6 to 1.1 eV too narrow, and can close."], "caution": "Some of these results are doubtful; see the notes after them.", "structure": {"cell": {"a": 9.858, "b": 3.727, "c": 13.179}, "sites": [["Ag", "4c", 0.1851, 0.25, 0.0395], ["Cu", "4c", 0.3538, 0.25, 0.7005], ["Zr", "4c", 0.381, 0.25, 0.2461], ["S", "4c", 0.1496, 0.25, 0.6113], ["S", "4c", 0.1407, 0.25, 0.3084], ["S", "4c", 0.5622, 0.25, 0.6232]], "relaxed_in": "r²SCAN", "starting_structure": "a calculated one from the Open Quantum Materials Database"}, "values": {"refractive_index_at_long_wavelengths": 2.93, "electronic_permittivity": 8.61, "refractive_index_at_589_nm": 3.4, "refractive_index_at_589_nm_by_polarisation": {"along a": 3.81, "along b": 3.23, "along c": 3.12}, "birefringence_at_long_wavelengths": 0.358, "birefringence_at_589_nm": 0.69, "abbe_number": null, "onset_of_direct_absorption_at_1_per_μm_eV": 1.68, "onset_above_band_gap_eV": 0.32, "onset_of_direct_absorption_at_10_per_μm_eV": 2.35, "direct_absorption_at_589_nm_per_μm": 6.6, "efficiency_of_an_ideal_solar_cell_0.5_μm_thick_by_direct_absorption_percent": 24.6}, "ground_state": {"method": "r²SCAN", "program": "dft", "energy_above_hull_meV_per_atom": 5, "magnetic_order": "none"}, "notes_on_the_results": {"notes": ["Every transition is moved up by 0.61 eV, which makes the least direct gap 1.36 eV, as in HSE06. That is also its band gap.", "The transition across r²SCAN's least direct gap, at a point near k = (0, 0, 0.11), is forbidden or nearly so: its Kane energy 2|p|²/m is under 0.01 eV. The first transition at that point whose mean Kane energy is 1 eV or more lies 0.61 eV higher.", "Direct absorption that is under 1 per μm, but can still matter in a thick piece, begins at the least direct gap of 1.36 eV.", "Some polarisation reaches 1 per μm at 1.53 eV, and at 1.86 eV all of them do, a spread of 0.34 eV. By axis, it is first reached at 1.86 eV along a, 1.53 eV along b and 1.84 eV along c.", "Up to 8 eV, the mean ε₂, smoothed by 0.1 eV, has peaks of 12 at 3.3 eV and 8.4 at 5.8 eV.", "Light of 589 nm lies above the direct gap, so the index there is the real part of a complex one, which we haven't tested and which can change fast with the wavelength. The mean index rises by 0.0844 from 656 to 486 nm, for an Abbe number of 28.4, which doesn't count, since the crystal absorbs at or near those wavelengths.", "Sunlight (AM1.5G) offers 34.5 mA/cm² above the band gap of 1.36 eV, of which a film 500 nm thick on a mirror, with no reflection at its front, absorbs 25.4. With only the radiative loss of a perfect absorber with that gap, a film's efficiency would be 24.6%.", "The remaining notes are on the crystal's structure and ground state.", "The crystal's relaxation moved far from the starting structure."]}, "run_times": {"this_property": ["HSE06 single point with band energies (24 atoms, 32 k-points, bands at 4 k-points): 43 s on 32 vCPUs (AMD EPYC).", "r²SCAN single point with independent-particle optics (24 atoms, 72 k-points, 249 bands, k·p interpolation between the k-points): 2.8 min on 4 vCPUs (AMD EPYC).", "r²SCAN single point with independent-particle optics (24 atoms, 72 k-points, 1 k-point for the optics, 54 empty bands): 23 s on 16 vCPUs (AMD EPYC).", "Together these used 40 vCPU-minutes."]}}